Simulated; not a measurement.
{"formula": "Al2Si2O7", "space_group": "C2/c", "property": "point defect", "of": {"defect": "Mg on Al's site"}, "method": {"name": "r²SCAN supercell at one k-point, searched from several starting structures in PBEsol, corrected for its size, and set against HSE06's band edges", "program": "VASP 6.6.1, with our DFT code for the band edges and the permittivity, and pydefect 0.10.1 for the correction", "known_error": "Twenty-four acceptors' levels were 0.26 eV from measured ones on average, and mostly too deep, and localised holes were up to 0.8 eV too deep; formation energies were 0.5 eV off for Schottky and Frenkel pairs, nearly all in halides, and a like calculation of neutral oxygen vacancies was 0.8 eV off."}, "notes": ["Charges from +1 to −1 were calculated, in a supercell of 88 atoms whose images lie 9.5 Å apart. There, at one mean-value k-point, away from Γ, VASP relaxed nine defect structures with PBEsol, and then, with r²SCAN, the best at each charge that the defect held. A relaxation stops, often at its first step in the second functional, once it is predicted to gain under 4 meV more in the first or 8 meV in the second, and that gain is counted. One that runs out of steps may have up to 50 meV left. The size correction (after Kumagai and Oba) uses a static permittivity of 5.7 to 7.1 by axis.", "The remaining notes are on the crystal's structure and ground state.", "The gap in r²SCAN is typically 20 to 30% too narrow, by our tests."], "caution": "Some of these results are doubtful; see the notes after them.", "structure": {"cell": {"a": 6.91, "b": 7.656, "c": 9.4, "beta": 111.5}, "sites": [["Al", "8f", 0.1753, 0.0743, 0.4782], ["Si", "8f", 0.2386, 0.2533, 0.7953], ["O", "4e", 0, 0.6817, 0.25], ["O", "8f", 0.1078, 0.0901, 0.1055], ["O", "8f", 0.2144, 0.4209, 0.106], ["O", "8f", 0.2192, 0.2685, 0.366]], "relaxed_in": "r²SCAN", "starting_structure": "a calculated one from the Materials Project"}, "values": {"host_band_gap_eV": 7.19, "stable_charges": [0, -1], "further_charges_may_be_stable": true, "transition_levels": [{"charges": "0/-1", "above_valence_band_eV": 2.3, "below_conduction_band_eV": 4.89, "kind": "hole localised at the defect"}], "formation_energy_with_fermi_level_at_valence_band_top_eV": {"0": 1.33, "-1": 3.63}, "formation_energy_with_fermi_level_in_mid_gap_eV": 0.04, "growth_for_these_energies": {"favours_the_defect": "most", "chemical_potentials_from_elements_at_0_K_eV": {"Mg": -5.19, "Al": -6.64}, "in_equilibrium_with": ["the phases into which the crystal would decompose, in its place", "O₂ gas at 1000 K and 1 bar", "solid SiO₂ from the Materials Project", "solid Al₂SiO₅ from the Materials Project", "solid Mg₂Al₄Si₅O₁₈ from the Materials Project"]}, "unpaired_electrons": {"0": 1, "-1": 0}, "capture_of_a_carrier": {"charge_before": 0, "captures": "electron", "zero_phonon_line_eV": 4.89, "relaxation_energy_eV": 1.4, "mean_phonon_energy_meV": 87, "huang_rhys_factor": 16.1, "classical_barrier_to_nonradiative_capture_eV": 2.17, "emission_peak_if_radiative_eV": 3.49, "emission_width_at_300_K_eV": 0.85}}, "ground_state": {"method": "r²SCAN", "program": "our DFT code", "energy_above_hull_meV_per_atom": 8, "magnetic_order": "none"}, "notes_on_the_results": {"notes": ["Aligned by the mean electrostatic potential, HSE06's valence-band top lies 0.89 eV below r²SCAN's, and its conduction-band bottom 0.22 eV above r²SCAN's, whose gap is 6.07 eV with the supercell's settings. Unless it is said below, a deep level stays put while those edges move, so its depth changes by that edge's shift.", "At the level (0/−1) the hole is localised on a single O (one with 1 Mg and 1 Si neighbours). Its energy is taken from the orbital that it empties, in the distorted cell with that orbital filled, since r²SCAN would spread it out, and moves with the valence-band top from r²SCAN to HSE06. It isn't known whether the defect can turn positive, since no starting structure put a second hole into the first one's distortion.", "At a charge of −1, it has 5 O at 1.86 to 2.03 Å, where Al had 5 O at 1.74 to 1.91 Å. At a charge of 0 the defect has the localised hole. 84% of its orbital is on one O. The O's bond to Si, of 1.56 Å, lengthens by 0.11 Å, and its bond to Mg, of 1.86 Å, lengthens by 0.12 Å.", "These energies put the crystal 8 meV per atom above its competing phases of other formulas, which is within the functional's error, so it is taken as level with them, which narrows the chemical potentials' range or fixes them.", "At a charge of 0 the defect can capture an electron from the conduction-band bottom, which frees 4.89 eV. The atoms then move, by 1.8 amu^½ Å in mass-weighted distance, and give 1.40 eV to phonons, so the emission peaks at 3.49 eV. Of that relaxation, 0.40 eV is the correction for the cell's size, mostly for the ions' polarisation beyond it. The motion and its forces are only those within the cell. By the forces that set off that motion, the phonons' mean energy is 87 meV, and so the Huang–Rhys factor is 16. That makes the band 0.82 eV wide at half its height in the cold, and 0.85 eV at 300 K. The two states' parabolas cross 2.2 eV up, which is the classical barrier to capture without light. Any error in HSE06's gap passes into these energies. Stiff modes rule the phonons' mean energy, so the Huang–Rhys factor is a lower bound. In our tests in GaN, this method's emission peaks were 0.15 to 0.9 eV too low.", "These further numbers aren't settled. A state at a charge of +1 isn't counted, since this method can't put a further, loosely held hole on the same footing as the trapped first one. If it is counted, then by r²SCAN's own states, at +1, 0 and −1, without the trapped one, (+1/0) lies 0.73 eV above the valence-band top.", "By this method a hole also traps itself in the perfect crystal, by 0.95 eV, so no more than the rest of its depth binds it to the defect.", "O₂ is taken as no richer than at 1000 K and 1 bar, and all else is at 0 K. With the Fermi level less than 3.55 eV below the conduction-band bottom its energy is below zero, so it would form until it had pushed the Fermi level back.", "Only the nearest neighbours are listed, so longer bonds may be left out. HSE06 often makes so wide a gap too narrow, by a few tenths of an eV or, in the widest, by over 2 eV, so levels may lie further from one edge or both than is given, and one just inside the true gap may be missed. The edges' error also passes into the formation energies of charged states, and of those with a shallow or localised carrier."]}, "run_times": {"this_property": ["Our DFT code, r²SCAN single point (22 atoms, 45 k-points): 8 s on 4 vCPUs (AMD EPYC).", "Our DFT code, HSE06 single point (22 atoms, 30 k-points): 32 s on 16 vCPUs (AMD EPYC).", "Our DFT code, r²SCAN single point with band energies (22 atoms, 108 k-points, bands at 4 k-points): 6 s on 16 vCPUs (AMD EPYC).", "Our DFT code, r²SCAN DFPT Γ-point phonons, permittivity and Born charges with their ground state (22 atoms, 45 k-points, further k-points of its own for the field's response): 4 s on one H100 GPU.", "pydefect, finite-size charge corrections, 16 runs: 2 to 3 s each on 4 vCPUs (AMD EPYC), summing to 38 s.", "Its runs, timed or not, include those on the perfect crystal, and any on an element, but not those behind its hull of competing phases."]}}